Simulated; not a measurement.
{"formula": "LaNb2Co9", "space_group": "R-3m", "property": "Bader charges", "method": {"name": "r²SCAN, with Bader's analysis of the density", "program": "our DFT code", "known_error": "In our tests on over 100 crystals, our DFT code's and VASP's mean charges of an element differed by 0.01 e in the median, and by about 0.3 e at most, in perchlorates, where our DFT code's match a calculation with all the electrons."}, "notes": ["Sites are numbered by element in the order of the structure's list, and are given only where an element's atoms differ by 0.05 e or more.", "A Bader charge is not an oxidation state: in a salt it's usually smaller, and in an alloy it also counts how the atoms share the space.", "Our own script averages the atoms' charges, and gives any maximum of the density on a bond between two like atoms of a non-metal or metalloid to those atoms.", "Electrons between the atoms, as in an electride, count as an atom's unless the density has a maximum there.", "The remaining notes are on the crystal's structure and ground state.", "r²SCAN puts the magnetic metals Cr, Fe and Co too low in energy beside many of their compounds, so one that has been made can seem unstable, most of all where that element is among its competing phases.", "r²SCAN can give a metal moments that are too large, or that the real one lacks, and can choose the wrong order."], "structure": {"cell": {"a": 4.892, "c": 23.665}, "sites": [["La", "3a", 0, 0, 0], ["Nb", "6c", 0, 0, 0.1464], ["Co", "3b", 0, 0, 0.5], ["Co", "6c", 0, 0, 0.3314], ["Co", "18h", 0.1653, 0.8347, 0.2468]], "relaxed_in": "r²SCAN", "starting_structure": "a guess, made by putting other elements into a known structure and scaling its cell"}, "values": {"mean_charges_e": {"La": 1.3, "Nb": 0.93, "Co": -0.35}, "charges_of_unlike_sites_e": {"Co1": -0.37, "Co2": -0.25, "Co3": -0.38}, "mean_basin_volumes_Å3": {"La": 18.4, "Nb": 14.9, "Co": 12.8}}, "ground_state": {"method": "r²SCAN", "program": "our DFT code", "energy_above_hull_meV_per_atom": 91, "magnetic_order": "ferromagnetic"}, "run_times": {"this_property": ["Our DFT code, r²SCAN single point with Bader charges (12 atoms, 500 k-points, spin-polarised): 52 s on 16 vCPUs (Intel Xeon)."]}}